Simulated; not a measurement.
{"formula": "Sr6Bi3As", "space_group": "P2_1/c", "property": "relaxed structure and formation energy", "method": {"name": "r²SCAN+rVV10", "program": "our DFT code"}, "notes": ["A learned potential took the relaxation's first steps, and DFT finished it. No distortion of lower symmetry was looked for, except any that an order of spins or orbitals brings, so the crystal may be unstable against one.", "The values with spin–orbit coupling rest on a further run, with no atom moved. All the others leave it out. In our tests on six compounds, our DFT code and VASP differed by 0.01 eV per atom on average in the coupling's effect on the formation energy.", "The hull is built from a list of measured and predicted phases of these elements, in the same method. Most of those were relaxed by a learned potential and then loosely by DFT, which in a few left the potential's cell as it was.", "Without spin–orbit coupling, which lowers free atoms of Tl, Pb, Bi and Po, the cohesive energy is too high.", "A label such as Sr1 counts that element's sites, in the structure's order.", "The formation energy is relative to fcc Sr (ferromagnetic in r²SCAN+rVV10, unlike the real metal; the moments lower that metal by about 8 meV per Sr atom), rhombohedral Bi and grey As.", "Our list of phases has no other structure of this formula, so none was compared.", "Its two gaps alone don't show whether spin–orbit coupling has inverted the bands.", "Without spin–orbit coupling, the gap in r²SCAN+rVV10 of a compound of Pb, Bi or Po can be far wider than the real one, as it is in PbTe and Bi₂Te₃.", "With spin–orbit coupling a gap in r²SCAN+rVV10 is usually too narrow, unless the bands are inverted, so it needn't be nearer the real one than the gap without."], "values": {"formation_energy_eV_per_atom": -1.123, "energy_above_hull_meV_per_atom": 54, "cohesive_energy_eV_per_atom": 3.36, "band_gap_eV": 0.74, "gap_is_direct": true, "least_direct_gap_eV": 0.74, "density_g_per_cm3": 5.03, "volume_Å3_per_atom": 40.53, "magnetic_order": "none", "formation_energy_with_spin_orbit_eV_per_atom": -1.111, "band_gap_with_spin_orbit_eV": 0.49, "least_direct_gap_with_spin_orbit_eV": 0.49, "dimensions_of_bonding": 3, "is_polar": false, "nearest_neighbours_Å": {"Sr–As": 3.04, "Sr–Bi": 3.25}, "neighbours": {"Sr1": "1 As at 3.04 Å and 4 Bi at 3.27 to 4.09 Å", "Sr2": "1 As at 3.10 Å, 4 Bi (3 at 3.25 to 3.71 and 1 at 4.21 Å) and 2 Sr at 4.14 and 4.19 Å", "Sr3": "1 As at 3.06 Å and 3 Bi (1 at 3.26, 1 at 3.35 and 1 at 3.36 Å) [SrAsBi₃, with angles of 89 to 136°]", "Bi1": "6 Sr (2 at 3.25, 2 at 3.26 and 2 at 3.27 Å) [octahedron, angles 83 to 97°]", "Bi2": "8 Sr at 3.35 to 4.21 Å", "As": "6 Sr (2 at 3.04, 2 at 3.06 and 2 at 3.10 Å) [AsSr₆ octahedron, angles 85 to 95°]"}, "lowest_mixture_of_other_formulas": [{"formula": "Sr3Bi2", "space_group": "R-3", "share_of_atoms": 0.5, "formation_energy_eV_per_atom": -1.116, "structure_is_by_analogy": true}, {"formula": "Sr3BiAs", "space_group": "Pmmn", "share_of_atoms": 0.5, "formation_energy_eV_per_atom": -1.238, "structure_is_by_analogy": true}], "energy_above_that_mixture_meV_per_atom": 54}, "structure": {"cell": {"a": 8.104, "b": 8.693, "c": 14.028, "beta": 124.89}, "sites": [["Sr", "4e", 0.1288, 0.1803, 0.4355], ["Sr", "4e", 0.2525, 0.6983, 0.4281], ["Sr", "4e", 0.4008, 0.0692, 0.2587], ["Bi", "2a", 0, 0, 0], ["Bi", "4e", 0.2222, 0.0788, 0.7477], ["As", "2d", 0.5, 0, 0.5]], "relaxed_in": "r²SCAN+rVV10", "before_relaxation": {"source": "a calculated one from the Alexandria database", "space_group": "P2_1/c", "cell": {"a": 8.161, "b": 8.768, "c": 14.133, "beta": 124.55}, "sites": [["Sr", "4e", 0.13, 0.179, 0.4372], ["Sr", "4e", 0.2507, 0.6996, 0.4262], ["Sr", "4e", 0.4006, 0.0682, 0.2589], ["Bi", "2a", 0, 0, 0], ["Bi", "4e", 0.2191, 0.0798, 0.7459], ["As", "2d", 0.5, 0, 0.5]]}}, "notes_on_the_results": {"notes": ["The relaxed crystal is itself among the listed phases, one from Alexandria.", "No moments survive from a start with parallel spins.", "The band gap is direct, at Γ."], "on_the_method": {"known_error": "On compounds with a large volume per atom in our tests, it missed measured formation enthalpies by 0.06 eV per atom and volumes by 1.7% on average. Its competing phases and elements may have used any of our builds. Put on one zero, their energies agreed within 0.13 meV per atom in nine of ten, but about one magnetic run in fifty ended in another state."}}, "run_times": {"relaxation_and_ground_state": ["The learned potential PET-MAD, first guess at the structure, which DFT may not use (20 atoms): 19 s on 4 vCPUs (AMD EPYC).", "Our DFT code, r²SCAN+rVV10 single point (20 atoms, 12 k-points, spin-polarised): 14 s on 16 vCPUs (AMD EPYC).", "Our DFT code, r²SCAN+rVV10 single point (20 atoms, 18 k-points): 26 s on 4 vCPUs (AMD EPYC).", "Our DFT code, r²SCAN+rVV10 relaxation, 2 runs (20 atoms): 25 s (60 k-points, 2 steps) and 43 s (24 k-points, 6 steps) on 16 vCPUs.", "Our DFT code, r²SCAN+rVV10 single point with band energies, 2 runs (20 atoms, 36 k-points): 17 s (bands at 20 k-points) and 30 s (bands at 84 k-points) on 16 vCPUs (AMD EPYC).", "Our DFT code, r²SCAN+rVV10+SOC single point with band energies, 2 runs (20 atoms, 18 k-points): 29 s (bands at 12 k-points) and 38 s (with a search for the band edges over many further k-points) on 16 vCPUs (AMD EPYC).", "Together these used 55 vCPU-minutes."]}}